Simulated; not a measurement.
{"material": "Cu₃Al", "family": "compounds of solder joints and wire bonds", "design": {"compound": "Cu3Al", "pad": "Cu", "solder": "Al"}, "formula": "Cu3Al", "started_from": "a structure of the plain compound from a list of calculated crystals, which a learned potential may have relaxed", "space_group_of_that_start": "Pmmn", "method": "r²SCAN, at 0 K, with the cell and atoms relaxed and without spin–orbit coupling", "check_against_measurements": {"summary": "For plain compounds the change of volume passed its check against diffraction, where differences between two missed by 1.6 percentage points (root mean square, 106 crystals), or 2.1 for those of Fe and Co (19). Differences in the heat missed calorimetry's by 11 kJ for each mole of atoms on 44 crystals, and by 9 on 8 of Fe and Co. Young's modulus was compared with measurements on 15, one of them calculated in another structure, while Fe₃Al, tried later, gave no value. The energy above rivals is unchecked.", "properties": {"change of volume": {"bar": "met", "least_change_taken_as_resolved": "2.2 percentage points"}, "heat of reaction": {"bar": "missed, with an error in a change of 11 kJ for each mole of atoms, against a bar of 8 and 27 for predicting no change", "least_change_taken_as_resolved": "11.1 kJ/mol of atoms"}, "Young's modulus": {"bar": "missed, with an error in a ratio of a factor of 1.33, against a bar of 1.22 and 1.58 for predicting no change", "least_change_taken_as_resolved": "34%"}}}, "warnings": "The compound is in the lowest of the ordered structures that were tried, which isn't always the one that is known, and it may form only when hot or under pressure. Most measured compounds of Cu, Ni, Fe and Co give out more heat than is calculated, so a positive heat needn't mean that one doesn't form. The rivals are the elements and a list of binary compounds, calculated in the same way, with no solid solutions or ternary compounds. Phonons aren't tested.", "volume_change_on_forming_from_the_solid_elements_percent": -4.1, "heat_of_formation_kJ_per_mole_of_atoms": -19.48, "energy_above_its_rivals_kJ_per_mole_of_atoms": -1.47, "rivals_lowest_mixture_by_shares_of_the_atoms": {"Cu": 0.187, "Cu9Al4": 0.813}, "largest_move_of_an_atom_on_relaxing_angstrom": 0.01, "largest_strain_of_the_cells_shape_percent": 0.7, "passes_the_test_of_stability": true, "test_of_stability": "On relaxing, no atom moves by over 0.6 Å and the cell's shape strains by at most 12%. The crystal also lies at most 5 kJ for each mole of atoms above its rivals, or, if the compound without additives already lies above its own rivals, at most 5 kJ more than that.", "volume_cubic_angstrom_per_atom": 12.044, "density_g_per_cm3": 7.501, "structure_before_relaxing": {"cell_angstrom": [[4.2127, 0.0, 0.0], [0.0, 5.1575, 0.0], [0.0, 0.0, 4.5488]], "symbols": ["Al", "Al", "Cu", "Cu", "Cu", "Cu", "Cu", "Cu"], "fractional_positions": [[0.0, 0.0, 0.6622], [0.5, 0.5, 0.3378], [0.0, 0.5, 0.66412], [0.5, 0.0, 0.33588], [0.0, 0.25092, 0.16166], [0.0, 0.74908, 0.16166], [0.5, 0.24908, 0.83834], [0.5, 0.75092, 0.83834]]}, "structure_after_relaxing": {"cell_angstrom": [[4.1872, 0.0, 0.0], [0.0, 5.1368, 0.0], [0.0, 0.0, 4.4795]], "symbols": ["Al", "Al", "Cu", "Cu", "Cu", "Cu", "Cu", "Cu"], "fractional_positions": [[0.0, 0.0, 0.66456], [0.5, 0.5, 0.33544], [0.0, 0.5, 0.66721], [0.5, 0.0, 0.33279], [0.0, 0.25085, 0.16408], [0.0, 0.74915, 0.16408], [0.5, 0.24915, 0.83592], [0.5, 0.75085, 0.83592]]}, "hill_moduli_GPa": {"young": 141.7, "bulk": 151.5, "shear": 52.7}, "elastic_constants_in_the_relaxed_structures_axes_GPa": [[283.5, 80.7, 96.2, 0.0, 0.0, 0.0], [80.7, 223.4, 145.6, 0.0, 0.0, 0.0], [96.2, 145.6, 211.8, 0.0, 0.0, 0.0], [0.0, 0.0, 0.0, 35.1, 0.0, 0.0], [0.0, 0.0, 0.0, 0.0, 59.5, 0.0], [0.0, 0.0, 0.0, 0.0, 0.0, 55.2]], "elasticity": "Voigt order xx, yy, zz, yz, xz, xy, with engineering shears, from stresses under strains of about 1% with the atoms relaxed. The moduli are Hill's means for random grains.", "run_times": ["r²SCAN relaxation of the cell, 2 runs (8 atoms): 35 to 47 s each on 16 vCPUs (AMD EPYC).", "r²SCAN relaxation in a strained cell, 9 runs (8 atoms): 53 to 247 s each on 16 vCPUs (AMD EPYC, Intel Xeon).", "r²SCAN bands in the DFT code (8 atoms): 18 s on 16 vCPUs (AMD EPYC)."]}